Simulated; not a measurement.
{"material": "amorphous SiO₂/largely crystalline HfO₂ with an oxide layer of 75% Pa and 25% B", "family": "dipole layers between amorphous silica and largely crystalline hafnia", "design": {"dopant": "B", "codopant": "Pa", "share": 75}, "added_cations_1e14_per_cm2": {"B": 1.81, "Pa": 5.44}, "method": "Learned potentials made this structure. NEP89 quenched the two films, and PET-MAD relaxed them, and then, with every mass set to 25 u, melted the middle of the stack at 5000 K, held it at 3200 K for 4.5 ps, cooled it to 1400 K in 9 ps and then to 100 K, and relaxed it. r²SCAN at 500 eV (PAW, Γ point, dipole correction) then relaxed it for up to 12 steps, towards 0.12 eV/Å. Atoms tagged 0 stayed where the potentials put them, and those tagged 2 moved as one body. The undoped stacks' and crystalline oxides' values were calculated beforehand in the DFT code, with the same PAW files. A threshold shift is the vacuum step of a blank, which is the same stack with a layer of HfO₂, less this stack's.", "check_against_measurements": "This method missed its check: for six elements, differences between mean shifts were 0.32 V off, where 0.25 was allowed and predicting no change gives 0.44. That supports a large change's direction, and not its size. The other quantities are unchecked. No measured shift was compared for B. No measured shift was compared for Pa.", "limits": "There is no silicon channel, gate metal or fixed charge, and the layer was put at the interface by hand. The potentials have no explicit long-range electrostatics. PET-MAD's energies favour large dipoles more than r²SCAN's do, so it probably exaggerates differences between layers. The slab's free faces can set its gap. The melt's height is fixed by an assumed volume for each oxide, which the added thickness mostly repeats.", "note": "This is one small glass. Its step scatters from glass to glass by 0.6 to 1.2 V, depending on the layer, so only the mean of many is a prediction. A state's shares are as the DFT code divides it among the atoms, and another division would give other shares.", "zero_of_the_shifts": "The blank only adds HfO₂ to HfO₂, which should shift nothing, yet its vacuum step lies 0.26 ± 0.05 V from that of the stack with no layer, for an unknown cause. So the zero of these shifts is unsure by about that much, and those from the blank were mostly more negative than the measured ones. This layer's mean shift is negative from the blank and positive from the stack with no layer, so the calculation doesn't show which way it moves a threshold.", "threshold_shift_of_all_cells_V": {"mean": -0.244, "standard_error": 0.064, "cells": 126, "mean_from_the_stack_with_no_layer": 0.022}, "r2SCAN": {"vacuum_step_hafnia_less_silica_eV": -1.155, "slab_gap_eV": 3.072, "highest_filled_state_shares": {"Si": 0.0, "O": 0.91, "Hf": 0.02, "Pa": 0.05, "B": 0.01}, "lowest_empty_state_shares": {"Si": 0.0, "O": 0.1, "Hf": 0.01, "Pa": 0.89, "B": 0.0}, "threshold_shift_V": -0.263, "largest_force_left_eV_per_angstrom": 0.098, "dopants": {"B": {"effective_coordination_number": 2.98, "oxygen_bond_angstrom": 1.37, "share_of_its_oxygens_on_Si": 0.17, "share_of_its_oxygens_on_Hf": 0.67}, "Pa": {"effective_coordination_number": 5.33, "oxygen_bond_angstrom": 2.176, "share_of_its_oxygens_on_Si": 0.22, "share_of_its_oxygens_on_Hf": 0.59}}, "Si_O_Si_bridges": 43, "oxygens_on_one_Si": 10, "O_O_bonds": 0}, "structure_from_the_learned_potentials": {"cell_angstrom": [10.5, 10.5, 30.0], "elements": "Si O O Si Si Si Si O O Si Si O Si O O O O O O Si O O Si O O O O Si O Si O Si O O O O O O Si O O O Si O Si O Si Si O Si O Si Si O O Si O O O O O O O Si O Si O O O O O O O O O Hf Hf Hf O O O Hf O Hf O Hf O Hf Hf Hf O O O Hf O O Hf Hf O O Hf Hf O O O Hf O O Hf O O Hf O O O O O Hf Hf O O Hf O O Hf O O Hf Hf O O O O O O O O O O O Hf O O O O O O O O Pa O O O Pa O Pa O O O O B O Pa B Pa O O Pa O O", "tags": "00011000001101010111011001100101111101110100111110001101111001001010101012121222221222212211211211212121112211121121212211221222211121121121112211111111111111111111111111", "positions_angstrom": [[0.76, 0.581, 6.188], [4.452, 4.374, 8.354], [8.65, 3.185, 7.077], [4.168, 3.446, 12.401], [8.191, 6.051, 12.945], [4.683, 7.5, 6.887], [5.706, 1.906, 6.28], [0.191, 9.733, 6.894], [2.17, 0.05, 5.535], [8.631, 1.666, 6.488], [6.413, 7.326, 10.926], [4.852, 7.128, 10.636], [9.533, 9.768, 8.037], [1.512, 7.28, 20.194], [4.379, 6.017, 6.274], [10.262, 3.275, 11.695], [1.183, 1.844, 7.113], [1.586, 0.068, 11.396], [9.955, 6.327, 18.624], [9.824, 2.143, 12.796], [5.341, 3.475, 6.015], [5.801, 10.223, 9.573], [9.165, 4.082, 10.813], [3.704, 10.429, 7.79], [3.813, 7.754, 8.243], [4.391, 9.952, 11.839], [9.117, 7.19, 13.652], [9.352, 4.511, 7.68], [2.787, 3.875, 6.377], [1.764, 5.688, 16.247], [4.206, 8.718, 5.897], [7.084, 2.439, 12.097], [10.176, 9.975, 9.536], [8.99, 5.444, 11.681], [8.234, 2.407, 13.272], [0.248, 2.179, 14.098], [7.197, 1.58, 5.737], [6.793, 8.822, 11.419], [3.25, 4.333, 9.493], [6.634, 0.932, 11.763], [8.646, 0.603, 7.73], [3.831, 3.672, 10.829], [1.56, 3.396, 7.324], [2.054, 3.38, 8.869], [3.512, 7.333, 9.762], [3.854, 4.798, 13.196], [10.161, 8.467, 13.496], [3.058, 10.163, 10.897], [2.752, 8.654, 10.305], [7.62, 7.162, 8.036], [9.89, 1.242, 5.494], [4.726, 0.668, 8.82], [5.888, 10.132, 11.204], [3.426, 2.1, 12.908], [8.622, 8.436, 8.033], [0.028, 10.157, 11.116], [7.222, 6.873, 9.593], [3.603, 0.935, 9.979], [5.793, 3.248, 12.599], [9.582, 4.357, 9.277], [0.354, 4.46, 7.045], [10.085, 8.823, 11.91], [4.675, 0.869, 5.56], [4.265, 4.461, 6.729], [9.705, 0.82, 11.875], [3.661, 10.243, 6.165], [2.752, 5.883, 9.769], [8.454, 5.859, 7.452], [0.333, 6.311, 15.768], [5.608, 1.663, 7.897], [6.749, 6.462, 12.266], [6.298, 7.531, 7.149], [4.91, 5.196, 20.848], [6.505, 1.541, 24.503], [9.599, 8.506, 20.719], [5.067, 1.54, 22.978], [6.143, 1.538, 19.142], [10.322, 5.035, 22.973], [6.179, 10.288, 22.691], [8.95, 5.034, 24.442], [3.653, 6.795, 22.498], [10.317, 1.539, 22.975], [10.312, 3.384, 18.669], [5.064, 8.541, 22.983], [3.651, 10.293, 22.495], [7.652, 10.288, 24.075], [8.911, 3.279, 22.49], [3.565, 6.925, 20.295], [7.655, 6.787, 24.076], [7.655, 3.284, 24.073], [2.466, 5.018, 20.561], [2.631, 3.467, 18.57], [3.694, 8.545, 24.455], [0.272, 2.586, 16.043], [7.721, 4.81, 20.343], [8.905, 6.789, 22.491], [3.521, 10.299, 20.284], [8.659, 10.271, 20.201], [1.253, 8.54, 24.503], [10.187, 4.939, 20.828], [2.402, 6.789, 24.08], [8.932, 3.184, 20.132], [6.188, 3.288, 22.682], [7.723, 1.559, 20.588], [3.672, 2.199, 15.27], [3.324, 2.106, 17.228], [0.938, 3.287, 22.682], [6.51, 5.035, 24.503], [1.018, 4.894, 19.169], [4.787, 6.673, 18.623], [9.616, 10.105, 18.459], [2.404, 3.287, 24.077], [4.884, 1.49, 20.848], [10.316, 1.396, 20.719], [0.931, 6.789, 22.689], [5.224, 3.433, 19.042], [0.929, 10.29, 22.689], [6.161, 5.29, 19.143], [2.4, 10.29, 24.079], [8.946, 8.539, 24.446], [3.018, 6.398, 15.51], [8.877, 6.599, 20.318], [3.695, 1.54, 24.452], [3.66, 3.286, 22.494], [3.644, 3.386, 20.361], [6.18, 6.79, 22.692], [1.258, 5.037, 24.503], [10.316, 8.54, 22.975], [5.071, 5.037, 22.979], [5.553, 4.252, 15.623], [9.237, 4.025, 16.015], [8.67, 8.029, 17.022], [8.901, 10.29, 22.489], [7.742, 2.67, 18.429], [1.436, 10.274, 19.983], [6.506, 8.538, 24.506], [3.143, 8.704, 18.97], [4.348, 9.03, 16.459], [1.253, 1.543, 24.504], [4.103, 0.775, 18.594], [9.063, 9.975, 16.439], [1.913, 6.171, 17.81], [3.699, 5.038, 24.448], [8.945, 1.534, 24.448], [8.998, 1.496, 16.243], [1.558, 1.357, 16.921], [6.835, 10.043, 19.244], [1.227, 8.151, 13.783], [2.93, 0.197, 14.252], [5.116, 5.926, 14.519], [4.616, 8.602, 20.914], [5.756, 1.829, 17.02], [7.089, 9.91, 16.475], [2.853, 8.719, 15.023], [2.25, 1.764, 20.669], [7.254, 2.979, 16.289], [4.475, 7.759, 13.868], [7.671, 5.258, 14.246], [9.627, 9.536, 14.577], [6.376, 7.061, 16.016], [1.135, 1.043, 20.409], [7.771, 3.213, 10.837], [6.081, 8.464, 17.589], [3.338, 1.506, 14.164], [1.013, 8.39, 18.558], [7.289, 5.021, 17.439], [7.251, 7.156, 19.299], [8.765, 6.134, 16.271], [1.155, 9.007, 16.649], [1.655, 4.084, 16.15]]}, "structure_after_r2SCAN": {"cell_angstrom": [10.5, 10.5, 30.0], "elements": "Si O O Si Si Si Si O O Si Si O Si O O O O O O Si O O Si O O O O Si O Si O Si O O O O O O Si O O O Si O Si O Si Si O Si O Si Si O O Si O O O O O O O Si O Si O O O O O O O O O Hf Hf Hf O O O Hf O Hf O Hf O Hf Hf Hf O O O Hf O O Hf Hf O O Hf Hf O O O Hf O O Hf O O Hf O O O O O Hf Hf O O Hf O O Hf O O Hf Hf O O O O O O O O O O O Hf O O O O O O O O Pa O O O Pa O Pa O O O O B O Pa B Pa O O Pa O O", "tags": "00011000001101010111011001100101111101110100111110001101111001001010101012121222221222212211211211212121112211121121212211221222211121121121112211111111111111111111111111", "positions_angstrom": [[0.76, 0.581, 6.188], [4.452, 4.374, 8.354], [8.65, 3.185, 7.077], [4.192, 3.359, 12.33], [8.22, 5.961, 12.886], [4.683, 7.5, 6.887], [5.706, 1.906, 6.28], [0.191, 9.733, 6.894], [2.17, 0.05, 5.535], [8.631, 1.666, 6.488], [6.407, 7.265, 10.904], [4.848, 7.072, 10.615], [9.533, 9.768, 8.037], [1.516, 6.926, 19.852], [4.379, 6.017, 6.274], [10.297, 3.16, 11.651], [1.183, 1.844, 7.113], [1.584, 0.047, 11.364], [9.973, 5.961, 18.311], [9.874, 2.05, 12.785], [5.341, 3.475, 6.015], [5.803, 10.201, 9.55], [9.203, 3.986, 10.791], [3.704, 10.429, 7.79], [3.813, 7.754, 8.243], [4.408, 9.898, 11.799], [9.116, 7.123, 13.582], [9.352, 4.511, 7.68], [2.787, 3.875, 6.377], [1.859, 5.502, 15.985], [4.206, 8.718, 5.897], [7.122, 2.361, 12.065], [10.202, 9.99, 9.502], [9.046, 5.341, 11.668], [8.267, 2.353, 13.254], [0.312, 2.066, 14.066], [7.197, 1.58, 5.737], [6.79, 8.754, 11.404], [3.25, 4.332, 9.479], [6.668, 0.852, 11.762], [8.646, 0.603, 7.73], [3.892, 3.656, 10.772], [1.56, 3.396, 7.324], [2.054, 3.38, 8.869], [3.501, 7.312, 9.754], [3.873, 4.675, 13.173], [10.205, 8.352, 13.355], [3.063, 10.15, 10.879], [2.75, 8.632, 10.308], [7.62, 7.162, 8.036], [9.89, 1.242, 5.494], [4.726, 0.668, 8.82], [5.907, 10.076, 11.176], [3.432, 1.981, 12.715], [8.622, 8.436, 8.033], [0.038, 10.111, 11.078], [7.225, 6.835, 9.577], [3.612, 0.93, 9.979], [5.822, 3.171, 12.552], [9.582, 4.357, 9.277], [0.354, 4.46, 7.045], [10.113, 8.715, 11.773], [4.675, 0.869, 5.56], [4.265, 4.461, 6.729], [9.686, 0.722, 11.879], [3.661, 10.243, 6.165], [2.731, 5.871, 9.756], [8.454, 5.859, 7.452], [0.413, 6.046, 15.503], [5.608, 1.663, 7.897], [6.778, 6.352, 12.202], [6.298, 7.531, 7.149], [4.984, 4.897, 20.552], [6.573, 1.256, 24.206], [9.673, 8.211, 20.372], [5.135, 1.254, 22.68], [6.272, 1.268, 18.888], [10.39, 4.75, 22.676], [6.247, 10.003, 22.393], [9.018, 4.749, 24.144], [3.721, 6.51, 22.201], [10.385, 1.254, 22.677], [10.458, 3.084, 18.34], [5.132, 8.256, 22.686], [3.719, 10.008, 22.198], [7.72, 10.003, 23.778], [8.979, 2.994, 22.193], [3.576, 6.65, 20.024], [7.723, 6.502, 23.778], [7.723, 2.999, 23.776], [2.535, 4.731, 20.329], [2.735, 3.224, 18.324], [3.761, 8.26, 24.158], [0.379, 2.425, 16.063], [7.786, 4.543, 20.069], [8.973, 6.504, 22.194], [3.6, 10.03, 20.0], [8.754, 10.014, 19.95], [1.321, 8.255, 24.205], [10.263, 4.649, 20.519], [2.47, 6.504, 23.783], [9.034, 2.915, 19.837], [6.256, 3.003, 22.385], [7.83, 1.309, 20.338], [3.831, 1.956, 15.037], [3.568, 1.896, 16.984], [1.006, 3.002, 22.385], [6.578, 4.75, 24.206], [1.145, 4.633, 18.888], [4.822, 6.373, 18.378], [9.722, 9.964, 18.216], [2.472, 3.002, 23.779], [4.968, 1.228, 20.557], [10.415, 1.127, 20.428], [0.999, 6.504, 22.392], [5.279, 3.138, 18.715], [0.997, 10.005, 22.392], [6.229, 4.996, 18.865], [2.468, 10.005, 23.782], [9.013, 8.254, 24.148], [3.124, 6.253, 15.304], [8.936, 6.304, 20.02], [3.763, 1.255, 24.154], [3.728, 3.001, 22.197], [3.733, 3.112, 20.088], [6.248, 6.505, 22.394], [1.326, 4.752, 24.205], [10.384, 8.255, 22.678], [5.139, 4.752, 22.681], [5.54, 4.068, 15.514], [9.309, 3.875, 15.85], [9.349, 7.881, 16.768], [8.969, 10.005, 22.191], [7.84, 2.441, 18.202], [1.509, 9.971, 19.693], [6.573, 8.253, 24.208], [3.205, 8.402, 18.729], [4.403, 8.845, 16.218], [1.32, 1.258, 24.207], [4.282, 0.434, 18.301], [9.045, 9.819, 16.236], [1.984, 5.968, 17.56], [3.767, 4.753, 24.15], [9.013, 1.249, 24.151], [9.078, 1.334, 16.096], [1.768, 1.185, 16.734], [6.932, 9.776, 19.051], [1.256, 7.957, 13.596], [2.897, 0.047, 14.01], [5.235, 5.744, 14.442], [4.72, 8.318, 20.607], [5.938, 1.556, 16.751], [7.147, 9.521, 16.381], [2.961, 8.553, 14.706], [2.345, 1.464, 20.351], [7.376, 2.823, 16.053], [4.638, 7.565, 13.729], [7.696, 5.157, 14.184], [9.715, 9.484, 14.385], [6.523, 6.878, 16.042], [1.221, 0.752, 20.104], [7.806, 3.123, 10.802], [5.899, 8.261, 17.524], [3.37, 1.332, 13.94], [1.022, 8.155, 18.264], [7.377, 4.71, 17.196], [7.343, 6.872, 18.922], [8.892, 5.991, 16.177], [1.508, 8.747, 16.415], [1.793, 3.894, 15.944]]}, "run_times": ["melt and quench of 2 cells with the learned potential PET-MAD, 64 runs (170 atoms): 2,174 to 5,826 s each on 4 vCPUs (AMD EPYC, Intel Xeon).", "r²SCAN relaxation, 128 runs (170 atoms): 224 to 2,794 s each on 16 vCPUs (AMD EPYC, Intel Xeon).", "HSE06 single point, 4 runs (170 atoms): 547 to 1,471 s each on 16 vCPUs (AMD EPYC, Intel Xeon)."]}